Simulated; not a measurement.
{"formula": "Zn3Al7", "space_group": "C2/m", "property": "Bader charges", "method": {"name": "r²SCAN, with Bader's analysis of the density", "program": "our DFT code", "known_error": "In our tests on over 100 crystals, our DFT code's and VASP's mean charges of an element differed by 0.01 e in the median, and by about 0.3 e at most, in perchlorates, where our DFT code's match a calculation with all the electrons."}, "notes": ["Sites are numbered by element in the order of the structure's list, and are given only where an element's atoms differ by 0.05 e or more.", "A Bader charge is not an oxidation state: in a salt it's usually smaller, and in an alloy it also counts how the atoms share the space.", "Our own script averages the atoms' charges, and gives any maximum of the density on a bond between two like atoms of a non-metal or metalloid to those atoms.", "Electrons between the atoms, as in an electride, count as an atom's unless the density has a maximum there."], "values": {"mean_charges_e": {"Zn": -0.56, "Al": 0.24}, "charges_of_unlike_sites_e": {"Zn1": -0.61, "Zn2": -0.53, "Al1": 0.25, "Al2": 0.28, "Al3": 0.25, "Al4": 0.18}, "mean_basin_volumes_Å3": {"Zn": 17.1, "Al": 15.0}}, "structure": {"cell": {"a": 14.266, "b": 3.993, "c": 5.598, "beta": 101.53}, "sites": [["Zn", "2a", 0, 0, 0], ["Zn", "4i", 0.2, 0, 0.6018], ["Al", "2c", 0, 0, 0.5], ["Al", "4i", 0.2007, 0, 0.1024], ["Al", "4i", 0.3984, 0, 0.6964], ["Al", "4i", 0.4013, 0, 0.1986]], "relaxed_in": "r²SCAN", "starting_structure": "a calculated one from the Alexandria database"}, "ground_state": {"method": "r²SCAN", "program": "our DFT code", "energy_above_hull_meV_per_atom": 42, "magnetic_order": "none"}, "run_times": {"this_property": ["Our DFT code, r²SCAN single point with Bader charges (10 atoms, 648 k-points): 8 s on 16 vCPUs (Intel Xeon)."]}}